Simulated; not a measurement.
{"formula": "Sb2Se3", "space_group": "C2/m", "property": "point defect", "of": {"defect": "Se on Sb's site", "site": ["Sb", "4i", 0.1142, 0, 0.4524]}, "method": {"name": "DD-RSH-CAM supercell at one k-point, with the atoms held where r²SCAN+rVV10 left them after a search in PBEsol, and corrected for its size", "program": "VASP 6.6.1, with our DFT code for the band gap and the permittivities, our DFT code for the step to the valence-band top, and pydefect 0.10.1 for the correction", "known_error": "This sort of defect wasn't checked systematically, but donors' levels deeper than 0.1 eV were 0.4 eV from measured ones on average, and anion vacancies' 0.2 eV. Any check of this hybrid's levels against measurement, here or in the notes, used r²SCAN's step from the supercell's highest filled level to the valence-band top. None was repeated with the hybrid's own step, which is used here. That step is calculated in our DFT code, and is taken to be the same in VASP."}, "notes": ["Charges from +1 to −1 were calculated, in a supercell of 50 atoms whose images lie 9.9 Å apart. There, at one mean-value k-point, away from Γ, VASP relaxed 13 defect structures with PBEsol, and then, with r²SCAN+rVV10, the best at each charge that the defect held. A relaxation stops, often at its first step in the second functional, once it is predicted to gain under 4 meV more in the first or 8 meV in the second, and that gain is counted. One that runs out of steps may have up to 50 meV left. The size correction (after Kumagai and Oba) uses a static permittivity of 19 to 121 by axis. Of two sites it is on the one that is lowest at a charge of +1, by 0.03 eV in PBEsol. Its other charges were started only there, and on another site its levels may differ.", "Only the nearest neighbours are listed, so longer bonds may be left out.", "The remaining notes are on the crystal's structure and ground state.", "Without spin–orbit coupling, a narrow gap in r²SCAN+rVV10 of a compound of Sb, Te, Hg or Tl can be too wide as well as too narrow."], "caution": "The crystal's structure or ground state is in some doubt; see the notes after the results.", "structure": {"cell": {"a": 14.096, "b": 4, "c": 9.913, "beta": 96.68}, "sites": [["Sb", "4i", 0.1142, 0, 0.4524], ["Sb", "4i", 0.3044, 0, 0.8632], ["Se", "4i", 0.1245, 0, 0.9616], ["Se", "4i", 0.2761, 0, 0.3452], ["Se", "4i", 0.4689, 0, 0.7088]], "relaxed_in": "r²SCAN+rVV10", "starting_structure": "a guess, made by putting other elements into another crystal's structure, and relaxing or resizing it with learned potentials"}, "values": {"host_band_gap_eV": 0.73, "stable_charges": [1, -1], "transition_levels": [{"charges": "+1/-1", "above_valence_band_eV": 0.22, "below_conduction_band_eV": 0.51}]}, "ground_state": {"method": "r²SCAN+rVV10", "program": "our DFT code", "energy_above_hull_meV_per_atom": 16, "magnetic_order": "none"}, "notes_on_the_results": {"notes": ["VASP then ran DD-RSH-CAM on three of the defect's structures and on the perfect cell, with the atoms held. Those are the states that were stable in r²SCAN or might become so, and the hybrid hasn't tested any other charge. The valence-band top is the perfect cell's highest level, moved by DD-RSH-CAM's own step from its k-point to the true top, and the gap of 0.7 eV is DD-RSH-CAM's by our DFT code. These values leave out spin–orbit coupling, which narrows the ground state's gap by 0.07 eV. The step from the perfect cell's highest filled level to the valence-band top is 0.29 eV, by two DD-RSH-CAM runs in our DFT code on r²SCAN+rVV10's structures: the perfect supercell at its one k-point, and the crystal's own cell on a k-mesh. Having only one k-point shifts that level, usually downwards through the exact exchange, and counting the step from it cancels that error. DD-RSH-CAM's share of exact exchange falls from 100% at short range to 6% at long range, which is the inverse of the crystal's electronic permittivity, and is half way between at 0.4 Å.", "As the Fermi level rises through the gap, the defect's charge goes from +1 to −1. (+1/−1) lies 0.22 eV above the valence-band top and 0.51 eV below the conduction-band bottom. It takes more than one electron at once (negative U), and there the charge 0 lies 0.22 eV higher by a hydrogen-like estimate.", "Counting from the valence-band top, the study from r²SCAN+rVV10's energies, in HSE06's gap of 0.8 eV, has (+1/−1) at 0.30 eV. That puts (+1/−1) 0.54 eV below HSE06's conduction-band bottom.", "At a charge of +1, it has 5 Se at 2.43 to 3.20 Å, where Sb had 5 Se at 2.63 to 3.11 Å, and lies 0.5 Å off the site. At a charge of −1, it has 3 Se at 2.39 to 2.89 Å, where Sb had 5 Se at 2.63 to 3.11 Å (of which 2 Se are now 3.82 to 4.04 Å away), and lies 1.0 Å off the site.", "The remaining notes are on the crystal's structure and ground state.", "The crystal lies 16 meV per atom above another structure of this formula, a measured one (COD 1537807) in space group Pnma, whose strongest bonds, judged by their lengths, form chains."]}, "run_times": {"this_property": ["Our DFT code, r²SCAN DFPT permittivity and Born charges with their ground state (10 atoms, 144 k-points, further k-points of its own for the field's response): 1.7 min on 16 vCPUs (AMD EPYC).", "Our DFT code, RPA@r²SCAN dielectric matrix at one q-point with its ground state (10 atoms, 3 k-points, 1,158 empty bands, 150 eV screening cutoff): 29 s on 16 vCPUs (AMD EPYC).", "Our DFT code, DD-RSH-CAM single point (10 atoms, 60 k-points): 1.8 min on 16 vCPUs (AMD EPYC).", "Our DFT code, DD-RSH-CAM's screened stand-in single point with band energies (10 atoms, 60 k-points, bands at 7 k-points): 3.9 min on 16 vCPUs (AMD EPYC).", "Our DFT code, r²SCAN single point, 2 runs (10 atoms): 9 s (40 k-points) and 14 s (144 k-points) on 4 vCPUs (AMD EPYC).", "Our DFT code, r²SCAN single point with band energies (10 atoms, 96 k-points, bands at 141 k-points): 16 s on 16 vCPUs (AMD EPYC).", "Our DFT code, r²SCAN single point with band energies, 4 runs (10 atoms): from 12 s (96 k-points, bands at 10 k-points) to 18 s (96 k-points, bands at 39 k-points) on 4 vCPUs (AMD EPYC), summing to 61 s.", "Our DFT code, HSE06 single point with band energies (10 atoms, 60 k-points, bands at 7 k-points): 3.3 min on 16 vCPUs (AMD EPYC).", "Our DFT code, r²SCAN DFPT Γ-point phonons, permittivity and Born charges with their ground state (10 atoms, 144 k-points, further k-points of its own for the field's response): 2.8 min on 16 vCPUs (AMD EPYC).", "pydefect, finite-size charge corrections, 14 runs: 2 to 3 s each on 4 vCPUs, summing to 33 s.", "Our DFT code, DD-RSH-CAM single point of the perfect supercell for the step to the valence-band top (50 atoms, 1 k-point): 14 s on 16 vCPUs (Intel Xeon).", "Our DFT code, DD-RSH-CAM single point with band edges for the step to the valence-band top (10 atoms, 84 k-points): 35 s on 16 vCPUs (Intel Xeon).", "Its runs, timed or not, include those on the perfect crystal, and the semilocal search for the defect's structures."]}}